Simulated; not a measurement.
{"formula": "Y4AgS2", "space_group": "Cmcm", "property": "plasma frequency and Fermi velocity", "method": {"name": "r²SCAN", "program": "The DFT code and BoltzTraP2 26.3.1", "known_error": "In our tests on 28 metals, its plasma frequencies missed the measured ones by 13% in the median and were mostly too high, most of all in the magnets Fe and FeSn, at 1.7 and 2.6 times the measured."}, "notes": ["BoltzTraP2 interpolated the bands from 795 irreducible k-points. The sums over the Fermi surface are at 300 K, without spin–orbit coupling. The plasma frequency is Drude's, unscreened. All electrons are taken to have one mean free path λ, which isn't calculated. Correlations that make electrons heavier are left out."], "values": {"plasma_frequency_eV": 2.15, "rms_fermi_velocity_1e5_m_per_s": 3.02, "resistivity_times_mean_free_path_1e-16_ohm_m2": 35.3, "lowest_plasma_frequency_eV": 1.61, "highest_plasma_frequency_eV": 2.92, "resistivity_times_mean_free_path_along_best_axis_1e-16_ohm_m2": 22.2, "resistivity_times_mean_free_path_along_worst_axis_1e-16_ohm_m2": 50.3}, "structure": {"cell": {"a": 3.909, "b": 12.826, "c": 13.656}, "sites": [["Y", "4a", 0, 0, 0], ["Y", "4c", 0, 0.4382, 0.25], ["Y", "8f", 0, 0.2723, 0.6194], ["Ag", "4c", 0, 0.112, 0.25], ["S", "8f", 0, 0.3634, 0.0598]], "relaxed_in": "r²SCAN", "starting_structure": "a calculated one from the Alexandria database"}, "ground_state": {"method": "r²SCAN", "program": "dft", "energy_above_hull_meV_per_atom": 1, "magnetic_order": "none"}, "notes_on_the_results": {"notes": ["The plasma frequency is 2.92 eV along a, 1.65 along b and 1.61 along c, with a root mean square of 2.15. On their own k-mesh, these sums have 0.47 states per eV and atom at the Fermi level.", "The resistivity times λ is 22.2 × 10⁻¹⁶ Ω m² along a, 50.0 along c and 50.3 along b, with a harmonic mean of 35.3."]}, "run_times": {"this_property": ["r²SCAN single point with band energies, 7 runs (14 atoms, 180 k-points): from 12 s (bands at 54 k-points) to 41 s (bands at 795 k-points) on 16 vCPUs (AMD EPYC), summing to 3.0 min.", "BoltzTraP2, band interpolation and Boltzmann transport, 4 runs (14 atoms, 8 bands): from 3 s (54 irreducible k-points) to 6 s (795 irreducible k-points) on 4 vCPUs (AMD EPYC), summing to 16 s.", "Together these used 48 vCPU-minutes."]}}